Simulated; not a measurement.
{"formula": "Nb2NiS4", "space_group": "C2/m", "property": "relaxed structure and formation energy", "method": {"name": "r²SCAN", "program": "dft", "known_error": "On magnetic metals in our tests, it missed measured formation enthalpies by 0.08 eV per atom and volumes by 2% on average. Its competing phases and elements may have used any of our builds. Put on one zero, their energies agreed within 0.13 meV per atom in nine of ten, but about one magnetic run in fifty ended in another state."}, "notes": ["A learned potential took the relaxation's first steps, and DFT finished it. No distortion of lower symmetry was looked for, except any that an order of spins or orbitals brings, so the crystal may be unstable against one.", "The hull is built from a list of measured and predicted phases of these elements, in the same method. Most of those were relaxed by a learned potential and then loosely by DFT, which in a few left the potential's cell as it was.", "In our tests the cohesive energies of 22 transition metals missed by 0.4 eV per atom on average, and a compound carries its elements' errors in proportion.", "The states at the Fermi level are averaged over about 0.1 eV.", "A label such as S1 counts that element's sites, in the structure's order.", "The formation energy is relative to ferromagnetic fcc Ni, bcc Nb and orthorhombic S₈.", "Without a U, r²SCAN can turn an insulating sulfide or selenide with moments into a metal, as r²SCAN did GaV₄S₈ in our tests, though most such metals had no gap in HSE06 either.", "r²SCAN can give a metal moments that are too large, or that the real one lacks, and can choose the wrong order."], "caution": "Some of these results are doubtful; see the notes after them.", "structure": {"cell": {"a": 12.847, "b": 3.398, "c": 6.039, "beta": 116.61}, "sites": [["Ni", "2a", 0, 0, 0], ["Nb", "4i", 0.2577, 0, 0.3093], ["S", "4i", 0.1036, 0, 0.4426], ["S", "4i", 0.3674, 0, 0.0244]], "relaxed_in": "r²SCAN", "before_relaxation": {"source": "a calculated one from the Alexandria database", "space_group": "C2/m", "cell": {"a": 12.721, "b": 3.368, "c": 6.087, "beta": 116.43}, "sites": [["Ni", "2a", 0, 0, 0], ["Nb", "4i", 0.2569, 0, 0.303], ["S", "4i", 0.1018, 0, 0.4406], ["S", "4i", 0.3695, 0, 0.027]]}}, "values": {"formation_energy_eV_per_atom": -1.053, "energy_above_hull_meV_per_atom": 88, "cohesive_energy_eV_per_atom": 5.24, "band_gap_eV": 0.0, "states_at_fermi_level_per_eV_per_atom": 0.49, "unenhanced_sommerfeld_coefficient_mJ_per_K2_per_mol_of_atoms": 1.14, "density_g_per_cm3": 5.25, "volume_Å3_per_atom": 16.83, "magnetic_order": "antiferromagnetic", "kind_of_order_is_decided_in_this_method": true, "net_moment_μB_per_formula_unit": 0.0, "dimensions_of_bonding": 3, "is_polar": false, "nearest_neighbours_Å": {"Ni–S": 2.39, "Nb–S": 2.43}, "neighbours": {"Ni": "6 S (2 at 2.39 and 4 at 2.46 Å) and 2 Nb at 2.98 Å [NiS₆ octahedron]", "Nb": "6 S at 2.43 to 2.67 Å, 2 Nb at 2.94 Å and 1 Ni at 2.98 Å [NbS₆ octahedron, angles 80 to 106°]", "S1": "1 Ni at 2.39 Å and 3 Nb (2 at 2.43 and 1 at 2.45 Å)", "S2": "2 Ni at 2.46 Å and 3 Nb (2 at 2.57 and 1 at 2.67 Å)"}, "shortest_distances_of_other_pairs_Å": {"Ni–Ni": 3.4}, "lowest_mixture_of_other_formulas": [{"formula": "NiNb3S6", "space_group": "P6_322", "share_of_atoms": 0.952, "formation_energy_eV_per_atom": -1.192, "structure_is_from": "the Materials Project"}, {"formula": "Ni", "share_of_atoms": 0.048}], "energy_above_that_mixture_meV_per_atom": 82}, "notes_on_the_results": {"notes": ["Through its 6 S, Ni shares faces with 2 Nb, edges with 2 Ni, and corners with 12 Nb. Through its 6 S, Nb shares a face with 1 Ni, edges with 6 Nb, and corners with 6 Ni.", "The crystal lies 88 meV per atom above another structure of this formula, one built by analogy with a form of CsNb₂S₄, in space group Pnnm. That structure has a formation energy of −1.141 eV per atom and 16.6 Å³ per atom, and is listed with 14 atoms in its primitive cell. On its own mesh of k-points, that structure's gap is 0.1 eV in r²SCAN (a full calculation may find another magnetic order, and a gap that differs by about 1 eV).", "The relaxed crystal is itself among the listed phases, one built by analogy.", "In its magnetic order, a distortion strains the crystal by up to 0.3%, which is averaged out in the structure that is given."]}, "run_times": {"relaxation_and_ground_state": ["The learned potential PET-OMat, first guess at the structure, which DFT may not use (7 atoms): 8 s on 4 vCPUs (Intel Xeon).", "r²SCAN single point, 6 runs (7 atoms): from 13 s (288 k-points, light settings) to 36 s (324 k-points, spin-polarised, light settings) on 4 vCPUs (Intel Xeon), summing to 2.7 min.", "r²SCAN single point, 12 runs (spin-polarised): from 10 s (14 atoms, 144 k-points, light settings) to 67 s (28 atoms, 144 k-points, light settings) on 16 vCPUs, summing to 6.7 min.", "r²SCAN relaxation, 2 runs (spin-polarised): 24 s (14 atoms, 180 k-points, 6 steps) and 45 s (7 atoms, 384 k-points, 7 steps) on 16 vCPUs.", "r²SCAN single point with band energies (14 atoms, 432 k-points, bands at 484 k-points, spin-polarised): 47 s on 16 vCPUs (AMD EPYC).", "Together these used 2.5 vCPU-hours."]}}